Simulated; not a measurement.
{"formula": "SrSiF6", "space_group": "R-3m", "property": "quasiparticle band gap", "method": {"name": "G₀W₀ from r²SCAN, without phonons or spin–orbit coupling, but for the values that name the coupling", "program": "dft", "known_error": "In our tests on 11 crystals to which it gave over 7 eV, G₀W₀ from r²SCAN missed the measured band gap by 0.45 eV on average and by up to 0.9, and was too wide in all five oxides and too narrow in three of four fluorides."}, "notes": ["For the gap with spin–orbit coupling, each band edge is moved as the coupling moves it in r²SCAN.", "Excitons absorb light below this gap: in our calculations on halides by 0.1 eV in a network with a narrow gap, as in PbI₂, and by 0.5 to 2.3 eV where the gap is wide or the complexes are separate, as in NaCl, LiF and Cs₂TiBr₆.", "The DFT code gives the quasiparticle levels, and our own scripts extrapolate them in plane waves and k-points and interpolate them onto a denser mesh of k-points."], "caution": "Some of these results are doubtful; see the notes after them.", "structure": {"cell": {"a": 6.968, "c": 6.643}, "sites": [["Sr", "3a", 0, 0, 0], ["Si", "3b", 0, 0, 0.5], ["F", "18h", 0.1129, 0.8871, 0.651]], "relaxed_in": "r²SCAN", "starting_structure": "a calculated one, made by putting other elements into a structure from the Materials Project or the Crystallography Open Database and relaxing it with the learned potential PET-OMat"}, "values": {"band_gap_eV": 12.84, "gap_type": "direct", "valence_top_at": "Γ", "conduction_bottom_at": "Γ", "least_direct_gap_eV": 12.84, "numerical_error_eV": 0.11, "quasiparticle_weight_at_valence_top": 0.83, "quasiparticle_weight_at_conduction_bottom": 0.9, "gap_between_the_same_states_in_r²SCAN_eV": 8.69, "gap_between_the_same_states_with_bare_exchange_eV": 20.8, "band_gap_with_spin_orbit_eV": 12.84, "least_direct_gap_with_spin_orbit_eV": 12.84}, "ground_state": {"method": "r²SCAN", "program": "dft", "energy_above_hull_meV_per_atom": 0, "band_gap_eV": 8.69, "magnetic_order": "none"}, "notes_on_the_results": {"notes": ["Those differ slightly, which adds to the error of any difference between the runs, and can by itself fail a check.", "On 64 k-points, with the screening and the empty bands cut off at 100 eV, G₀W₀'s gap is an unconverged 12.06 eV. Extrapolating the mesh, from 32 and 64 points, changes that by −0.01 eV. Extrapolating the basis, by runs with harder PAW files and cutoffs of up to 400 eV on a coarser mesh, and by a remainder that is fitted to higher cutoffs in small cells, changes it by +0.79 eV. The numerical error is about ±0.11 eV, mostly from the basis.", "Leaving out phonons usually makes so wide a gap wider than the real one, but G₀W₀ itself can fall short here, and the two errors then partly cancel: against measured gaps with the phonons' narrowing removed, G₀W₀ from r²SCAN was 0.3 eV too narrow in MgO and 0.9 in LiF.", "Spin–orbit coupling changes r²SCAN's gap by under 0.02 eV.", "The remaining notes are on the crystal's structure and ground state.", "Learned potentials relaxed some other structures of this formula and put them higher, and DFT didn't calculate them, so one may still be lower."]}, "run_times": {"this_property": ["G₀W₀@r²SCAN quasiparticle energies with their ground state, 3 runs (8 atoms, 239 bands, 100 eV screening cutoff): from 6 s (2×2×2 k-mesh) to 33 s (4×4×4 k-mesh) on 4 vCPUs (Intel Xeon), summing to 49 s.", "G₀W₀@r²SCAN quasiparticle energies with their ground state, 2 runs (8 atoms, 2×2×2 k-mesh): 42 s (476 bands, 165 eV screening cutoff) and 2.9 min (914 bands, 260 eV screening cutoff) on 4 vCPUs (Intel Xeon).", "G₀W₀@r²SCAN quasiparticle energies with their ground state (8 atoms, 2×2×2 k-mesh, 1,719 bands, 400 eV screening cutoff): 6.6 min on 16 vCPUs (Intel Xeon).", "r²SCAN single point with band energies (8 atoms, 5×5×5 k-mesh, bands at 13 k-points): 7 s on 4 vCPUs (Intel Xeon).", "r²SCAN+SOC single point with band energies (8 atoms, 5×5×5 k-mesh, with a search for the band edges over many further k-points): 3 s on 16 vCPUs (AMD EPYC).", "Together these used 2.1 vCPU-hours."]}}